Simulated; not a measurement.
{"formula": "ZrTeS2", "space_group": "P2_1/m", "property": "electronic permittivity and Born charges", "method": {"name": "HSE06 perturbation theory, with the ions held, on the structure from r²SCAN+rVV10", "program": "dft", "known_error": "In our tests of HSE06 on 19 crystals without moments, the electronic permittivity was typically 2% from the measured one, and at worst 35% too low."}, "notes": ["The structure's stability wasn't tested in HSE06.", "The values leave out spin–orbit coupling."], "caution": "Some of these results are doubtful; see the notes after them.", "values": {"electronic_permittivity": null, "refractive_index": null, "principal_refractive_indices": null, "birefringence": null, "reflectance_below_the_gap": null, "electronic_polarisability_Å3_per_formula_unit": null, "electronic_permittivity_tensor": null, "born_charges_e": null}, "structure": {"cell": {"a": 5.141, "b": 3.771, "c": 9.831, "beta": 101.83}, "sites": [["Zr", "2e", 0.1925, 0.25, 0.356], ["Te", "2e", 0.6502, 0.25, 0.8487], ["S", "2e", 0.0954, 0.25, 0.7888], ["S", "2e", 0.7281, 0.25, 0.4548]], "relaxed_in": "r²SCAN+rVV10", "starting_structure": "a calculated one from the Open Quantum Materials Database"}, "ground_state": {"method": "r²SCAN+rVV10", "program": "dft", "energy_above_hull_meV_per_atom": 68, "magnetic_order": "none"}, "notes_on_the_results": {"notes": ["The numbers that follow are only as calculated, and are too unsure to count as results. The response to a field didn't converge with the k-points of our usual mesh, and no finer one was run.", "Electronic permittivity ε∞, with the ions held: 9.91 along b, and from 6.67 to 16.34 in the plane of a and c, with a mean of 10.98. Well below the gap and above the vibrations, the mean gives a refractive index of 3.313, and the birefringence is 1.460. Light that passes straight through the layers has indices of 3.148 and 4.026, which differ by 0.878.", "Born charges in e, as means over directions: Zr +3.55 (principal values +2.39, +2.72 and +5.54), Te +1.34 (principal values −1.55, −0.15 and +5.71), S1 −2.73 (principal values −5.83, −1.46 and −0.92), S2 −2.15 (principal values −2.53, −2.45 and −1.47).", "Where the gap without exact exchange is narrow or closed, as it is here, HSE06's electronic permittivity can be far off.", "The remaining notes are on the crystal's structure and ground state.", "In r²SCAN+rVV10, a gap as narrow as this crystal's is often half the real one, or less."]}, "run_times": {"this_property": ["HSE06 single point (8 atoms, 48 k-points): 16 s on 16 vCPUs (Intel Xeon).", "HSE06 DFPT permittivity and Born charges with their ground state (8 atoms, 48 k-points): 15 min on 16 vCPUs (Intel Xeon).", "Together these used 4.0 vCPU-hours."]}}